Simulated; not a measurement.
{"formula": "Bi4Se3S3", "space_group": "Pmc2_1", "property": "Raman spectrum", "method": {"name": "harmonic modes at Γ, from force constants by displacements in r²SCAN+rVV10, and Born charges and Raman tensors by perturbation theory in r²SCAN, with Placzek's formula for a powder's areas at 532 nm and 300 K, off resonance", "program": "The DFT code, with our own scripts for the modes, their symmetries and their areas", "known_error": "In our tests on 40 insulators, half of 110 measured Raman lines were met within 1.4%, and nine in ten within 7%; the line of largest area was the one that is measured strongest in 8 of 10 crystals (whose spectra we took from memory), and no efficiency was set against a measured one."}, "notes": ["Strongest means of largest area. Widths aren't calculated, and a narrow line may stand taller.", "Only a few kinds of bond are examined in naming a mode's motion, so it may also stretch others.", "Polar modes are given at their transverse frequencies, with only the Raman area that is scattered within about 15 cm⁻¹ of those. Their longitudinal and oblique waves scatter at other frequencies, and are left out of the lines, the total and the shares.", "The vibrations are calculated without spin–orbit coupling, which can shift them with such heavy atoms.", "The remaining notes are on the crystal's structure and ground state.", "Without spin–orbit coupling, the gap in r²SCAN+rVV10 of a compound of Pb, Bi or Po can be far wider than the real one, as it is in PbTe and Bi₂Te₃.", "With spin–orbit coupling a gap in r²SCAN+rVV10 is usually too narrow, so it needn't be nearer the real one than the gap without."], "caution": "Some of these results are doubtful; see the notes after them.", "structure": {"cell": {"a": 4.062, "b": 11.312, "c": 11.572}, "sites": [["Bi", "2a", 0, 0.0877, 0], ["Bi", "2a", 0, 0.2911, 0.3265], ["Bi", "2b", 0.5, 0.2114, 0.6505], ["Bi", "2b", 0.5, 0.4215, 0.9702], ["Se", "2a", 0, 0.0469, 0.7099], ["Se", "2a", 0, 0.3846, 0.5433], ["Se", "2b", 0.5, 0.1177, 0.4337], ["S", "2a", 0, 0.3075, 0.8651], ["S", "2b", 0.5, 0.1991, 0.1063], ["S", "2b", 0.5, 0.4456, 0.2738]], "relaxed_in": "r²SCAN+rVV10", "starting_structure": "a calculated one from the Materials Project"}, "values": {"lines_allowed_by_symmetry": 57, "strongest_line_cm-1": 174, "strongest_line_percent_of_area": 20, "strongest_line_efficiency_1e-9_per_cm_per_sr": 19000, "total_efficiency_1e-9_per_cm_per_sr": 95000, "lines": [{"frequency_cm-1": 17, "symmetry": "A2", "area_percent_of_strongest": null, "kinetic_energy_and_motion": "Bi 77%, Se 16%"}, {"frequency_cm-1": 27, "symmetry": "A1", "area_percent_of_strongest": null, "kinetic_energy_and_motion": "Bi 89%"}, {"frequency_cm-1": 32, "symmetry": "B2", "area_percent_of_strongest": null, "kinetic_energy_and_motion": "Bi 88%"}, {"frequency_cm-1": 33, "symmetry": "B1", "area_percent_of_strongest": null, "kinetic_energy_and_motion": "Bi 94%"}, {"frequency_cm-1": 36, "symmetry": "A2", "area_percent_of_strongest": null, "kinetic_energy_and_motion": "Bi 93%"}, {"frequency_cm-1": 39, "symmetry": "A1", "area_percent_of_strongest": null, "kinetic_energy_and_motion": "Bi 91%"}, {"frequency_cm-1": 42, "symmetry": "B2", "area_percent_of_strongest": null, "kinetic_energy_and_motion": "Bi 81%, Se 18%"}, {"frequency_cm-1": 46, "symmetry": "B1", "area_percent_of_strongest": null, "kinetic_energy_and_motion": "Bi 93%"}, {"frequency_cm-1": 46, "symmetry": "A2", "area_percent_of_strongest": null, "kinetic_energy_and_motion": "Bi 94%"}, {"frequency_cm-1": 50, "symmetry": "B2", "area_percent_of_strongest": null, "kinetic_energy_and_motion": "Bi 72%, Se 20%"}, {"frequency_cm-1": 52, "symmetry": "B1", "area_percent_of_strongest": 4, "kinetic_energy_and_motion": "Bi 94%"}, {"frequency_cm-1": 52, "symmetry": "A1", "area_percent_of_strongest": 47, "kinetic_energy_and_motion": "Bi 85%"}, {"frequency_cm-1": 52, "symmetry": "A2", "area_percent_of_strongest": 36, "kinetic_energy_and_motion": "Bi 95%"}, {"frequency_cm-1": 54, "symmetry": "A1", "area_percent_of_strongest": 13, "kinetic_energy_and_motion": "Bi 77%, Se 18%"}, {"frequency_cm-1": 66, "symmetry": "A1", "area_percent_of_strongest": 5, "kinetic_energy_and_motion": "Bi 76%, Se 21%"}, {"frequency_cm-1": 68, "symmetry": "B2", "area_percent_of_strongest": "<1", "kinetic_energy_and_motion": "Bi 71%, Se 20%; stretches Bi–Se"}, {"frequency_cm-1": 71, "symmetry": "A1", "area_percent_of_strongest": "<1", "kinetic_energy_and_motion": "Bi 73%, Se 18%; stretches Bi–Se"}, {"frequency_cm-1": 72, "symmetry": "B2", "area_percent_of_strongest": "<1", "kinetic_energy_and_motion": "Bi 81%, Se 19%"}, {"frequency_cm-1": 79, "symmetry": "B2", "area_percent_of_strongest": 2, "kinetic_energy_and_motion": "Bi 79%"}, {"frequency_cm-1": 80, "symmetry": "B1", "area_percent_of_strongest": "<1", "kinetic_energy_and_motion": "Se 67%, Bi 27%; stretches Bi–Se"}, {"frequency_cm-1": 88, "symmetry": "A2", "area_percent_of_strongest": 2, "kinetic_energy_and_motion": "Se 75%, Bi 20%; stretches Bi–Se"}, {"frequency_cm-1": 93, "symmetry": "B2", "area_percent_of_strongest": "<1", "kinetic_energy_and_motion": "Bi 76%, Se 18%"}, {"frequency_cm-1": 95, "symmetry": "A1", "area_percent_of_strongest": 19, "kinetic_energy_and_motion": "Bi 72%, Se 23%"}, {"frequency_cm-1": 101, "symmetry": "B2", "area_percent_of_strongest": "<1", "kinetic_energy_and_motion": "Bi 46%, S 28%, Se 26%; stretches Bi–Se"}, {"frequency_cm-1": 111, "symmetry": "B1", "area_percent_of_strongest": "<1", "kinetic_energy_and_motion": "Se 95%; stretches Bi–Se"}, {"frequency_cm-1": 114, "symmetry": "A1", "area_percent_of_strongest": 2, "kinetic_energy_and_motion": "Se 43%, Bi 31%, S 26%; stretches Bi–Se"}, {"frequency_cm-1": 114, "symmetry": "A2", "area_percent_of_strongest": 2, "kinetic_energy_and_motion": "Se 96%; stretches Bi–Se"}, {"frequency_cm-1": 125, "symmetry": "B2", "area_percent_of_strongest": 1, "kinetic_energy_and_motion": "Se 79%, Bi 19%; stretches Bi–Se"}, {"frequency_cm-1": 126, "symmetry": "A1", "area_percent_of_strongest": 17, "kinetic_energy_and_motion": "Se 79%, Bi 19%; stretches Bi–Se"}, {"frequency_cm-1": 135, "symmetry": "A2", "area_percent_of_strongest": 19, "kinetic_energy_and_motion": "Se 92%; stretches Bi–Se"}, {"frequency_cm-1": 136, "symmetry": "B1", "area_percent_of_strongest": 3, "kinetic_energy_and_motion": "Se 92%; stretches Bi–Se"}, {"frequency_cm-1": 141, "symmetry": "A1", "area_percent_of_strongest": 14, "kinetic_energy_and_motion": "Se 80%, Bi 15%; stretches Bi–Se"}, {"frequency_cm-1": 151, "symmetry": "B2", "area_percent_of_strongest": 2, "kinetic_energy_and_motion": "Se 66%, S 21%; stretches Bi–Se"}, {"frequency_cm-1": 152, "symmetry": "B2", "area_percent_of_strongest": 1, "kinetic_energy_and_motion": "Se 74%, Bi 18%; stretches Bi–Se"}, {"frequency_cm-1": 153, "symmetry": "A1", "area_percent_of_strongest": 10, "kinetic_energy_and_motion": "Se 63%, S 24%; stretches Bi–Se"}, {"frequency_cm-1": 169, "symmetry": "A1", "area_percent_of_strongest": 11, "kinetic_energy_and_motion": "Se 52%, S 30%, Bi 19%; stretches Bi–Se"}, {"frequency_cm-1": 174, "symmetry": "A1", "area_percent_of_strongest": 100, "kinetic_energy_and_motion": "Se 75%, Bi 19%; stretches Bi–Se"}, {"frequency_cm-1": 175, "symmetry": "B2", "area_percent_of_strongest": 4, "kinetic_energy_and_motion": "Se 67%, Bi 17%, S 16%; stretches Bi–Se"}, {"frequency_cm-1": 179, "symmetry": "B2", "area_percent_of_strongest": 7, "kinetic_energy_and_motion": "Se 76%, Bi 22%; stretches Bi–Se"}, {"frequency_cm-1": 184, "symmetry": "A1", "area_percent_of_strongest": 3, "kinetic_energy_and_motion": "S 52%, Se 36%"}, {"frequency_cm-1": 186, "symmetry": "B1", "area_percent_of_strongest": 2, "kinetic_energy_and_motion": "S 82%; stretches Bi–S"}, {"frequency_cm-1": 188, "symmetry": "A2", "area_percent_of_strongest": 5, "kinetic_energy_and_motion": "S 85%; stretches Bi–S"}, {"frequency_cm-1": 189, "symmetry": "B2", "area_percent_of_strongest": 2, "kinetic_energy_and_motion": "S 83%; stretches Bi–S"}, {"frequency_cm-1": 190, "symmetry": "B2", "area_percent_of_strongest": 1, "kinetic_energy_and_motion": "Se 47%, S 41%; stretches Bi–Se"}, {"frequency_cm-1": 192, "symmetry": "A1", "area_percent_of_strongest": 11, "kinetic_energy_and_motion": "S 60%, Se 31%; stretches Bi–S and Bi–Se"}, {"frequency_cm-1": 197, "symmetry": "A2", "area_percent_of_strongest": 15, "kinetic_energy_and_motion": "S 96%; stretches Bi–S"}, {"frequency_cm-1": 200, "symmetry": "B1", "area_percent_of_strongest": "<1", "kinetic_energy_and_motion": "S 96%; stretches Bi–S"}, {"frequency_cm-1": 209, "symmetry": "B1", "area_percent_of_strongest": 12, "kinetic_energy_and_motion": "S 94%; stretches Bi–S"}, {"frequency_cm-1": 210, "symmetry": "A2", "area_percent_of_strongest": 9, "kinetic_energy_and_motion": "S 95%; stretches Bi–S"}, {"frequency_cm-1": 224, "symmetry": "B2", "area_percent_of_strongest": 3, "kinetic_energy_and_motion": "S 83%; stretches Bi–S"}, {"frequency_cm-1": 225, "symmetry": "A1", "area_percent_of_strongest": 13, "kinetic_energy_and_motion": "S 93%; stretches Bi–S"}, {"frequency_cm-1": 234, "symmetry": "B2", "area_percent_of_strongest": 2, "kinetic_energy_and_motion": "S 92%; stretches Bi–S"}, {"frequency_cm-1": 243, "symmetry": "A1", "area_percent_of_strongest": 68, "kinetic_energy_and_motion": "S 89%; stretches Bi–S"}, {"frequency_cm-1": 249, "symmetry": "A1", "area_percent_of_strongest": 9, "kinetic_energy_and_motion": "S 90%; stretches Bi–S"}, {"frequency_cm-1": 254, "symmetry": "B2", "area_percent_of_strongest": 11, "kinetic_energy_and_motion": "S 87%; stretches Bi–S"}, {"frequency_cm-1": 262, "symmetry": "A1", "area_percent_of_strongest": 2, "kinetic_energy_and_motion": "S 88%; stretches Bi–S"}, {"frequency_cm-1": 280, "symmetry": "B2", "area_percent_of_strongest": 3, "kinetic_energy_and_motion": "S 91%; stretches Bi–S"}], "optical_modes_by_where_symmetry_allows_them": {"Raman": "10A2", "Raman and infrared": "19A1 + 9B1 + 19B2"}, "mean_electronic_permittivity": 13.6}, "ground_state": {"method": "r²SCAN+rVV10", "program": "dft", "energy_above_hull_meV_per_atom": 11, "magnetic_order": "none"}, "notes_on_the_results": {"notes": ["Its lines under 50 cm⁻¹ aren't counted among the strongest, in the shares or in the efficiencies. They lie close to the laser's own line, and their areas go nearly as the inverse square of an unsure frequency. As calculated, and in percent of the strongest line above 50 cm⁻¹, those areas are under 1 at 17, 4 at 27, 3 at 32, 3 at 33, 52 at 36, 17 at 39, under 1 at 42, under 1 at 46, 1 at 46 and 4 at 50 cm⁻¹.", "The line at 243 cm⁻¹ is 68% as strong as the strongest, so the calculation's error could make them change places.", "In the vibration at 174 cm⁻¹, with the largest move of an atom taken as 0.1 Å, the first-order changes of length include −0.02 to +0.05 Å for Bi–S (2.69 to 2.97 Å long, and changing most at 2.97) and −0.13 to +0.01 Å for Bi–Se (2.72 to 3.18 Å long, and changing most at 2.72).", "For the three strongest lines above 50 cm⁻¹, the sites with at least 15% of the kinetic energy are: Se3 (47%) and Se2 (26%) in the A1 line at 174 cm⁻¹; S1 (48%), S2 (20%) and S3 (20%) in the A1 line at 243 cm⁻¹; Bi3 (40%) and Bi1 (34%) in the A1 line at 52 cm⁻¹. An element's sites are numbered in the structure's order.", "With a least direct gap of only 1.38 eV in r²SCAN+rVV10, the Raman strengths are rough, and in our test a gap of 1.2 eV gave ZnO the wrong strongest line. They grow fast as a gap narrows, so any error in the gap shows in them, and a laser of 2.33 eV that is near the real gap, or above it, gives other strengths, by resonance.", "The lowest frequency is too near zero to tell whether the crystal would distort, since for such a vibration a real one under 20 cm⁻¹ can't be told from an imaginary one.", "A separate calculation of its harmonic spectrum, by frozen waves, found no imaginary mode at its own wavevectors."]}, "run_times": {"this_property": ["r²SCAN+rVV10 finite-difference Γ-point phonons with their ground state (20 atoms, 40 k-points): 4.7 min on 16 vCPUs (AMD EPYC).", "r²SCAN DFPT permittivity and Born charges with their ground state (20 atoms, 40 k-points, further k-points of its own for the field's response): 3.5 min on 16 vCPUs (AMD EPYC).", "r²SCAN DFPT Raman tensors and χ⁽²⁾ with their ground state (20 atoms, 24 k-points, 176-point k-mesh for the density and further k-points of its own for the field's response): 35 min on 16 vCPUs (Intel Xeon).", "Together these used 12 vCPU-hours."]}}